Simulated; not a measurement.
{"material": "Cu₃Se₂ on Si(001)", "family": "metallic compounds on silicon and germanium", "design": {"semiconductor": "Si", "face": "(001)", "contact": "Cu3Se2"}, "name": "Cu₃Se₂ on Si(001)", "semiconductor": "Si", "semiconductor_face": "(001)", "contact": "Cu3Se2", "contact_structure": "relaxed from COD 9009856", "contact_space_group": "P-42_1m", "spin": "none, so any magnetic order is left out", "terminating_element": null, "segregated_element": null, "method": "Periodic cells of alternating semiconductor and contact, each with two interfaces and its own orientation of the contact, which takes the strain. The learned potential PET-MAD chose each cell's endings and arrangement. Our DFT code then relaxed all but the semiconductor's middle in r²SCAN (PAW, 480 eV). A barrier joins r²SCAN's Fermi level to the bulk's HSE06 band edges through the electrostatic potential in that middle, with spin–orbit coupling in the valence edge. It and the interface energy are means of the cell's two interfaces. The interface energy is against the bulk semiconductor and the strained contact, whose strain energy is the learned potential's, at the chemical potentials given, which are in the middle of any range that is left free, and against the pure element for any added atoms. That with no reservoir has each cell at the potentials that favour it least, of those that the two crystals allow. A relaxation has settled once its forces are under 0.12 eV/Å and the next step promises under 0.03 eV, or once they are under 0.35 eV/Å and two steps have gained under 0.03 eV.", "check_against_measurements": {"summary": "This method failed its comparison with measurements on such contacts. Against published barriers of 12 compound contacts on Si and Ge, half of them sputtered nitrides and most with one reading, it was 0.30 eV off (root mean square). The difference between two contacts was 0.36 eV off, which is worse than the 0.26 eV of predicting none, and had the right sign in only 7 of 18 pairs that differ by 0.2 eV or more. Three of the nitrides, including the worst miss, had an amorphous layer at the interface, which the calculation lacks, but it fails without them too. SiGe and interface energies are unchecked. So these values are this method's, and aren't known to be a real contact's.", "properties": {}}, "notes": ["every interface is clean and at 0 K; the search lets the outer 3 to 4 Å of each crystal mix, which for a reactive metal can take up most or all of the contact, as that may be only 11 Å thick", "the search is short and can miss the lowest arrangement, and the barriers have no image lowering or band bending", "the k-mesh is shifted to leave out the zone's centre, so states at a band's very edge aren't sampled; a negative barrier means that the Fermi level lies in the band, and its size is rough", "VASP supplied the band edges' small steps from the k-mesh to the true extrema, and the spin–orbit shift"], "electron_barrier_eV": 0.7, "hole_barrier_eV": 0.42, "hse06_band_gap_eV": 1.12, "interface_energy_J_per_m2": 0.42, "interface_energy_with_no_reservoir_J_per_m2": 0.5, "values_are": "means over the cells", "cells_without_a_result": 0, "barrier_standard_error_eV": 0.1, "barrier_standard_error_is": "from the 0.14 eV by which such a contact's cells usually scatter", "chemical_potentials_against_the_elements_eV": {"Si": 0.0, "Cu": -0.16, "Se": -0.24}, "cells": [{"contact_face": "(110)", "contact_strains_percent": [-0.6, -3.9], "area_angstrom2": 74.0, "formula": "Cu40Se28Si90", "electron_barrier_eV": 0.66, "hole_barrier_eV": 0.46, "interface_energy_J_per_m2": 0.4, "k_mesh": [4, 4, 1], "largest_force_eV_per_angstrom": 0.025, "relaxation_settled": true, "thickest_mixed_layer_angstrom": 0.0, "contact_atoms": 68, "contact_atoms_over_3.6_angstrom_from_the_semiconductors": 50, "structure_from_the_learned_potential": {"lattice_angstrom": [[3.846, 7.693, 0.0], [-7.693, 3.846, 0.0], [-3.851, -0.017, 41.005]], "species": ["Cu", "Cu", "Se", "Se", "Cu", "Cu", "Cu", "Cu", "Se", "Se", "Cu", "Cu", "Cu", "Cu", "Se", "Se", "Cu", "Cu", "Se", "Se", "Si", "Si", "Si", "Si", "Si", "Si", "Si", "Si", "Si", "Si", "Si", "Si", "Si", "Si", "Si", "Si", "Si", "Si", "Si", "Si", "Si", "Si", "Si", "Si", "Si", "Si", "Si", "Si", "Si", "Si", "Si", "Si", "Si", "Si", "Si", "Si", "Si", "Si", "Si", "Si", "Si", "Si", "Si", "Si", "Si", "Si", "Si", "Si", "Si", "Si", "Si", "Si", "Si", "Si", "Si", "Si", "Si", "Si", "Si", "Si", "Si", "Si", "Si", "Si", "Si", "Si", "Si", "Si", "Si", "Si", "Si", "Si", "Si", "Si", "Si", "Si", "Si", "Si", "Si", "Si", "Si", "Si", "Si", "Si", "Si", "Si", "Si", "Si", "Si", "Si", "Se", "Se", "Cu", "Cu", "Se", "Se", "Cu", "Cu", "Cu", "Cu", "Se", "Se", "Cu", "Cu", "Cu", "Cu", "Se", "Se", "Cu", "Cu", "Se", "Se", "Cu", "Cu", "Cu", "Cu", "Se", "Se", "Cu", "Cu", "Se", "Se", "Cu", "Cu", "Cu", "Cu", "Se", "Se", "Cu", "Cu", "Se", "Se", "Cu", "Cu", "Cu", "Cu", "Se", "Se"], "cartesian_positions_angstrom": [[-0.064, 9.494, -16.843], [-1.973, 5.648, -16.772], [-6.794, 5.604, -16.042], [-4.89, 9.445, -16.049], [-4.383, 5.565, -15.986], [1.346, 7.518, -16.005], [-2.479, 9.481, -16.001], [-0.549, 3.737, -15.836], [-1.027, 7.592, -15.559], [-2.978, 3.629, -15.556], [-3.918, 11.37, -14.95], [-5.832, 7.517, -14.891], [-4.029, 4.508, -13.526], [0.213, 7.142, -13.516], [0.18, 4.684, -13.486], [-4.003, 6.918, -13.465], [-1.973, 8.346, -13.395], [-1.9, 3.221, -13.374], [2.215, 8.418, -13.244], [-6.027, 3.156, -13.247], [-3.833, 11.537, -11.724], [-0.688, 7.724, -11.463], [-3.18, 3.846, -11.463], [-0.657, 3.904, -11.412], [-3.193, 7.641, -11.38], [0.065, 1.922, -10.317], [-3.902, 9.628, -10.305], [0.0, 9.627, -10.25], [-0.157, 5.828, -10.148], [-3.683, 5.724, -10.118], [1.875, 5.764, -8.924], [-5.723, 5.786, -8.917], [-1.893, 1.852, -8.899], [-1.947, 9.704, -8.89], [-1.912, 5.772, -8.634], [1.924, 3.852, -7.53], [1.934, 7.659, -7.503], [-5.78, 3.893, -7.494], [-1.908, 3.768, -7.453], [-1.93, 7.779, -7.454], [0.011, 7.706, -6.125], [-3.852, 3.836, -6.125], [-3.861, 7.709, -6.125], [-7.694, 3.847, -6.125], [0.02, 3.832, -6.122], [0.0, 9.616, -4.76], [-3.846, 5.77, -4.76], [-3.846, 9.616, -4.76], [0.0, 1.923, -4.76], [0.0, 5.77, -4.76], [1.923, 5.77, -3.4], [-1.923, 1.923, -3.4], [-1.923, 5.77, -3.4], [-1.923, 9.616, -3.4], [-5.77, 5.77, -3.4], [1.923, 7.693, -2.04], [-1.923, 3.846, -2.04], [-1.923, 7.693, -2.04], [-5.77, 3.846, -2.04], [-5.77, 7.693, -2.04], [-3.846, 7.693, -0.68], [-7.693, 3.846, -0.68], [0.0, 3.846, -0.68], [0.0, 7.693, -0.68], [-3.846, 3.846, -0.68], [-3.846, 9.616, 0.68], [0.0, 1.923, 0.68], [0.0, 5.77, 0.68], [0.0, 9.616, 0.68], [-3.846, 5.77, 0.68], [-1.923, 5.77, 2.04], [-1.923, 9.616, 2.04], [-5.77, 5.77, 2.04], [1.923, 5.77, 2.04], [-1.923, 1.923, 2.04], [-1.923, 7.693, 3.4], [-5.77, 3.846, 3.4], [-5.77, 7.693, 3.4], [1.923, 7.693, 3.4], [-1.923, 3.846, 3.4], [0.0, 3.846, 4.76], [0.0, 7.693, 4.76], [-3.846, 3.846, 4.76], [-3.846, 7.693, 4.76], [-3.846, 11.539, 4.76], [0.008, 5.782, 6.125], [-0.01, 9.604, 6.125], [-3.865, 5.784, 6.125], [-3.852, 9.615, 6.125], [0.016, 1.907, 6.122], [-1.913, 1.835, 7.453], [-1.934, 5.848, 7.453], [-1.938, 9.656, 7.494], [1.93, 5.724, 7.504], [-5.773, 5.766, 7.531], [-1.918, 3.839, 8.634], [-1.953, 7.772, 8.889], [1.947, 7.609, 8.9], [-5.73, 3.853, 8.918], [1.867, 3.829, 8.924], [-3.691, 3.786, 10.119], [-0.164, 3.885, 10.148], [-0.008, 7.685, 10.251], [-3.909, 7.689, 10.301], [-7.636, 3.832, 10.317], [-3.202, 5.702, 11.377], [-0.666, 1.964, 11.416], [-0.697, 5.781, 11.461], [-3.188, 1.906, 11.46], [-3.845, 9.598, 11.718], [-2.192, 8.908, 13.241], [2.208, 6.476, 13.246], [-1.913, 1.272, 13.37], [-1.984, 6.405, 13.396], [-4.012, 4.977, 13.462], [0.166, 2.747, 13.491], [0.204, 5.206, 13.516], [-4.038, 2.566, 13.522], [-5.84, 5.574, 14.89], [-3.925, 9.422, 14.95], [-2.987, 1.686, 15.552], [-1.037, 5.652, 15.556], [-0.555, 1.794, 15.823], [-2.489, 7.539, 15.999], [1.338, 5.572, 15.999], [-4.393, 3.62, 15.983], [-4.898, 7.499, 16.048], [-6.802, 3.657, 16.04], [-1.982, 3.705, 16.766], [-0.073, 7.55, 16.84], [-0.169, 2.887, 18.125], [1.775, 6.733, 18.185], [1.734, 4.308, 18.23], [-0.185, 0.491, 18.171], [-3.73, 7.03, 18.231], [-5.652, 3.203, 18.225], [-3.728, 4.658, 18.158], [-1.822, 8.522, 18.213], [-1.991, 3.675, 19.496], [-0.061, 7.539, 19.53], [-4.894, 7.495, 20.331], [-6.817, 3.676, 20.31], [-0.526, 1.821, 20.481], [1.401, 5.66, 20.491], [-4.369, 3.744, 20.518], [-2.442, 7.582, 20.51], [-1.047, 5.568, 20.672], [-2.97, 1.75, 20.693], [-5.839, 5.599, 21.505], [-3.909, 9.463, 21.472], [-4.013, 4.814, 22.871], [-2.07, 8.658, 22.813], [-2.109, 6.233, 22.771], [-4.03, 2.417, 22.827], [0.119, 5.109, 22.773], [-1.804, 1.282, 22.778], [0.12, 2.737, 22.846], [2.026, 6.601, 22.792]]}, "structure_relaxed_in_r2scan": {"lattice_angstrom": [[3.846, 7.693, 0.0], [-7.693, 3.846, 0.0], [-3.841, -0.009, 40.991]], "species": ["Cu", "Cu", "Se", "Se", "Cu", "Cu", "Cu", "Cu", "Se", "Se", "Cu", "Cu", "Cu", "Cu", "Se", "Se", "Cu", "Cu", "Se", "Se", "Si", "Si", "Si", "Si", "Si", "Si", "Si", "Si", "Si", "Si", "Si", "Si", "Si", "Si", "Si", "Si", "Si", "Si", "Si", "Si", "Si", "Si", "Si", "Si", "Si", "Si", "Si", "Si", "Si", "Si", "Si", "Si", "Si", "Si", "Si", "Si", "Si", "Si", "Si", "Si", "Si", "Si", "Si", "Si", "Si", "Si", "Si", "Si", "Si", "Si", "Si", "Si", "Si", "Si", "Si", "Si", "Si", "Si", "Si", "Si", "Si", "Si", "Si", "Si", "Si", "Si", "Si", "Si", "Si", "Si", "Si", "Si", "Si", "Si", "Si", "Si", "Si", "Si", "Si", "Si", "Si", "Si", "Si", "Si", "Si", "Si", "Si", "Si", "Si", "Si", "Se", "Se", "Cu", "Cu", "Se", "Se", "Cu", "Cu", "Cu", "Cu", "Se", "Se", "Cu", "Cu", "Cu", "Cu", "Se", "Se", "Cu", "Cu", "Se", "Se", "Cu", "Cu", "Cu", "Cu", "Se", "Se", "Cu", "Cu", "Se", "Se", "Cu", "Cu", "Cu", "Cu", "Se", "Se", "Cu", "Cu", "Se", "Se", "Cu", "Cu", "Cu", "Cu", "Se", "Se"], "cartesian_positions_angstrom": [[-0.077, 9.492, -16.828], [-1.984, 5.647, -16.742], [-6.799, 5.594, -16.035], [-4.898, 9.436, -16.056], [-4.384, 5.56, -15.961], [1.307, 7.51, -15.978], [-2.483, 9.49, -16.05], [-0.542, 3.746, -15.806], [-1.062, 7.602, -15.534], [-2.979, 3.626, -15.548], [-3.939, 11.358, -14.946], [-5.804, 7.504, -14.861], [-4.029, 4.474, -13.52], [0.22, 7.163, -13.523], [0.194, 4.699, -13.5], [-3.998, 6.876, -13.457], [-2.01, 8.359, -13.37], [-1.86, 3.201, -13.364], [2.22, 8.419, -13.238], [-6.038, 3.15, -13.25], [-3.831, 11.536, -11.699], [-0.696, 7.718, -11.456], [-3.167, 3.85, -11.456], [-0.648, 3.899, -11.403], [-3.19, 7.647, -11.348], [0.069, 1.923, -10.305], [-3.906, 9.63, -10.288], [0.003, 9.625, -10.252], [-0.157, 5.82, -10.138], [-3.683, 5.724, -10.104], [1.872, 5.756, -8.911], [-5.721, 5.79, -8.906], [-1.894, 1.847, -8.901], [-1.942, 9.706, -8.892], [-1.91, 5.768, -8.619], [1.925, 3.85, -7.519], [1.933, 7.658, -7.501], [-5.778, 3.89, -7.493], [-1.907, 3.76, -7.45], [-1.929, 7.781, -7.454], [0.01, 7.708, -6.124], [-3.85, 3.834, -6.124], [-3.859, 7.71, -6.122], [-7.693, 3.847, -6.124], [0.02, 3.83, -6.118], [0.0, 9.616, -4.76], [-3.846, 5.77, -4.76], [-3.846, 9.616, -4.76], [0.0, 1.923, -4.76], [0.0, 5.77, -4.76], [1.923, 5.77, -3.4], [-1.923, 1.923, -3.4], [-1.923, 5.77, -3.4], [-1.923, 9.616, -3.4], [-5.77, 5.77, -3.4], [1.923, 7.693, -2.04], [-1.923, 3.846, -2.04], [-1.923, 7.693, -2.04], [-5.77, 3.846, -2.04], [-5.77, 7.693, -2.04], [-3.846, 7.693, -0.68], [-7.693, 3.846, -0.68], [0.0, 3.846, -0.68], [0.0, 7.693, -0.68], [-3.846, 3.846, -0.68], [-3.846, 9.616, 0.68], [0.0, 1.923, 0.68], [0.0, 5.77, 0.68], [0.0, 9.616, 0.68], [-3.846, 5.77, 0.68], [-1.923, 5.77, 2.04], [-1.923, 9.616, 2.04], [-5.77, 5.77, 2.04], [1.923, 5.77, 2.04], [-1.923, 1.923, 2.04], [-1.923, 7.693, 3.4], [-5.77, 3.846, 3.4], [-5.77, 7.693, 3.4], [1.923, 7.693, 3.4], [-1.923, 3.846, 3.4], [0.0, 3.846, 4.76], [0.0, 7.693, 4.76], [-3.846, 3.846, 4.76], [-3.846, 7.693, 4.76], [-3.846, 11.539, 4.76], [0.008, 5.784, 6.124], [-0.006, 9.603, 6.124], [-3.862, 5.786, 6.123], [-3.849, 9.616, 6.125], [0.017, 1.905, 6.119], [-1.909, 1.832, 7.452], [-1.931, 5.854, 7.456], [-1.934, 9.656, 7.495], [1.929, 5.73, 7.502], [-5.771, 5.77, 7.521], [-1.914, 3.84, 8.621], [-1.946, 7.778, 8.894], [1.948, 7.61, 8.903], [-5.725, 3.862, 8.908], [1.867, 3.828, 8.914], [-3.687, 3.794, 10.106], [-0.162, 3.89, 10.141], [-0.002, 7.695, 10.254], [-3.91, 7.7, 10.289], [-7.629, 3.84, 10.307], [-3.195, 5.717, 11.351], [-0.653, 1.968, 11.406], [-0.701, 5.787, 11.458], [-3.172, 1.919, 11.458], [-3.835, 9.605, 11.7], [-2.198, 8.909, 13.252], [2.216, 6.485, 13.241], [-1.866, 1.265, 13.366], [-2.015, 6.424, 13.373], [-4.003, 4.941, 13.46], [0.189, 2.765, 13.504], [0.215, 5.229, 13.525], [-4.036, 2.538, 13.523], [-5.808, 5.567, 14.863], [-3.944, 9.42, 14.949], [-2.983, 1.69, 15.55], [-1.066, 5.666, 15.537], [-0.547, 1.808, 15.807], [-2.487, 7.553, 16.056], [1.302, 5.572, 15.983], [-4.389, 3.624, 15.965], [-4.902, 7.499, 16.06], [-6.803, 3.657, 16.039], [-1.986, 3.709, 16.745], [-0.08, 7.555, 16.832], [-0.181, 2.887, 18.119], [1.755, 6.728, 18.178], [1.725, 4.304, 18.227], [-0.204, 0.49, 18.152], [-3.737, 7.022, 18.238], [-5.658, 3.21, 18.215], [-3.729, 4.649, 18.158], [-1.823, 8.524, 18.231], [-1.996, 3.67, 19.492], [-0.059, 7.539, 19.53], [-4.899, 7.486, 20.322], [-6.825, 3.674, 20.292], [-0.524, 1.833, 20.476], [1.412, 5.667, 20.486], [-4.371, 3.756, 20.52], [-2.434, 7.59, 20.511], [-1.051, 5.561, 20.675], [-2.978, 1.75, 20.705], [-5.841, 5.594, 21.504], [-3.904, 9.463, 21.466], [-4.023, 4.813, 22.875], [-2.087, 8.654, 22.817], [-2.117, 6.23, 22.77], [-4.046, 2.416, 22.844], [0.114, 5.102, 22.759], [-1.807, 1.289, 22.781], [0.122, 2.729, 22.838], [2.027, 6.603, 22.766]]}}, {"contact_face": "(001)", "contact_strains_percent": [-3.9, -3.9], "area_angstrom2": 74.0, "formula": "Cu30Se25Si89", "electron_barrier_eV": 0.73, "hole_barrier_eV": 0.38, "interface_energy_J_per_m2": 0.44, "rough_electron_barriers_at_the_semiconductors_upper_and_lower_faces_from_the_field_in_its_middle_eV": [0.86, 0.6], "k_mesh": [4, 4, 1], "largest_force_eV_per_angstrom": 0.044, "relaxation_settled": true, "thickest_mixed_layer_angstrom": 0.3, "contact_atoms": 55, "contact_atoms_over_3.6_angstrom_from_the_semiconductors": 40, "structure_from_the_learned_potential": {"lattice_angstrom": [[3.846, 7.693, 0.0], [-7.693, 3.846, 0.0], [-2.026, 5.06, 38.69]], "species": ["Cu", "Cu", "Se", "Cu", "Cu", "Se", "Se", "Se", "Se", "Cu", "Se", "Cu", "Se", "Se", "Si", "Si", "Si", "Se", "Si", "Si", "Si", "Si", "Si", "Si", "Si", "Si", "Si", "Si", "Si", "Si", "Si", "Si", "Si", "Si", "Si", "Si", "Si", "Si", "Si", "Si", "Si", "Si", "Si", "Si", "Si", "Si", "Si", "Si", "Si", "Si", "Si", "Si", "Si", "Si", "Si", "Si", "Si", "Si", "Si", "Si", "Si", "Si", "Si", "Si", "Si", "Si", "Si", "Si", "Si", "Si", "Si", "Si", "Si", "Si", "Si", "Si", "Si", "Si", "Si", "Si", "Si", "Si", "Si", "Si", "Si", "Si", "Si", "Si", "Si", "Si", "Si", "Si", "Si", "Si", "Si", "Si", "Si", "Si", "Si", "Si", "Si", "Si", "Si", "Si", "Se", "Se", "Cu", "Cu", "Se", "Se", "Cu", "Cu", "Se", "Se", "Se", "Se", "Cu", "Cu", "Cu", "Cu", "Cu", "Cu", "Cu", "Cu", "Cu", "Cu", "Cu", "Cu", "Se", "Se", "Se", "Se", "Se", "Se", "Se", "Se", "Cu", "Cu", "Cu", "Cu", "Cu", "Cu", "Cu", "Cu"], "cartesian_positions_angstrom": [[-3.325, 10.902, -16.584], [-1.424, 5.19, -16.458], [-1.846, 9.189, -15.863], [-2.462, 3.089, -15.757], [-4.282, 8.857, -15.648], [-3.697, 5.277, -15.761], [0.008, 3.39, -15.784], [2.126, 7.18, -15.789], [-2.87, 1.863, -13.744], [0.641, 3.756, -13.574], [-5.071, 8.8, -13.339], [1.847, 7.415, -13.046], [-1.811, 7.665, -12.831], [-4.266, 4.846, -12.301], [-2.782, 3.189, -11.876], [-0.467, 3.716, -11.616], [-3.692, 8.049, -11.601], [0.031, 0.091, -11.547], [0.067, 7.517, -11.519], [-3.938, 6.035, -10.36], [-0.041, 5.592, -10.228], [0.156, 9.463, -10.205], [-0.051, 1.95, -10.148], [-3.793, 9.815, -10.124], [-1.987, 5.784, -8.94], [-5.767, 5.813, -8.88], [-1.816, 9.692, -8.877], [1.902, 5.75, -8.854], [-1.908, 1.845, -8.727], [-1.932, 7.715, -7.543], [-1.953, 3.866, -7.512], [-5.723, 3.891, -7.492], [-5.764, 7.697, -7.477], [1.917, 7.629, -7.421], [-0.029, 7.682, -6.12], [-3.833, 3.857, -6.109], [-3.834, 7.698, -6.131], [-7.665, 3.835, -6.122], [-0.017, 3.858, -6.138], [0.0, 9.616, -4.76], [-3.846, 5.77, -4.76], [-3.846, 9.616, -4.76], [0.0, 1.923, -4.76], [0.0, 5.77, -4.76], [1.923, 5.77, -3.4], [-1.923, 1.923, -3.4], [-1.923, 5.77, -3.4], [-1.923, 9.616, -3.4], [-5.77, 5.77, -3.4], [1.923, 7.693, -2.04], [-1.923, 3.846, -2.04], [-1.923, 7.693, -2.04], [-5.77, 3.846, -2.04], [-5.77, 7.693, -2.04], [-3.846, 7.693, -0.68], [-7.693, 3.846, -0.68], [0.0, 3.846, -0.68], [0.0, 7.693, -0.68], [-3.846, 3.846, -0.68], [-3.846, 9.616, 0.68], [0.0, 1.923, 0.68], [0.0, 5.77, 0.68], [0.0, 9.616, 0.68], [-3.846, 5.77, 0.68], [-1.923, 5.77, 2.04], [-1.923, 9.616, 2.04], [-5.77, 5.77, 2.04], [1.923, 5.77, 2.04], [-1.923, 1.923, 2.04], [-1.923, 7.693, 3.4], [-5.77, 3.846, 3.4], [-5.77, 7.693, 3.4], [1.923, 7.693, 3.4], [-1.923, 3.846, 3.4], [0.0, 3.846, 4.76], [0.0, 7.693, 4.76], [-3.846, 3.846, 4.76], [-3.846, 7.693, 4.76], [-3.846, 11.539, 4.76], [-0.011, 5.776, 6.136], [0.008, 9.61, 6.137], [-3.828, 5.765, 6.121], [-3.848, 9.616, 6.1], [-0.023, 1.925, 6.121], [-5.772, 5.764, 7.434], [1.938, 5.83, 7.463], [-1.944, 9.552, 7.464], [-1.925, 5.747, 7.533], [-1.924, 1.934, 7.537], [-5.746, 7.727, 8.739], [-5.802, 3.804, 8.75], [-1.928, 7.664, 8.911], [1.92, 7.71, 8.922], [-1.925, 3.841, 8.944], [-3.963, 3.775, 10.179], [0.116, 3.896, 10.178], [-3.913, 7.64, 10.213], [-7.636, 3.894, 10.236], [-0.008, 7.682, 10.302], [-4.551, 5.681, 11.416], [0.721, 2.005, 11.434], [-3.848, 9.606, 11.515], [-0.023, 5.739, 11.659], [-3.85, 1.929, 11.66], [-2.006, 9.261, 12.884], [1.995, 6.1, 12.885], [-1.325, 4.857, 13.328], [-2.52, 2.485, 13.416], [-3.67, 5.373, 13.514], [-0.14, 2.444, 13.547], [-4.788, 3.376, 14.166], [1.088, 4.392, 14.373], [-2.921, 1.562, 15.647], [-0.84, 5.608, 15.682], [-6.667, 3.697, 15.738], [-4.722, 7.482, 15.824], [-2.625, 3.954, 15.91], [3.083, 6.002, 16.013], [1.015, 2.222, 16.104], [-0.828, 7.856, 16.45], [-1.013, 0.804, 17.036], [-2.894, 6.546, 17.158], [1.004, 4.689, 17.018], [-4.759, 2.741, 16.921], [-1.335, 4.787, 18.11], [-3.237, 10.621, 18.134], [-4.439, 8.34, 18.233], [-2.488, 2.545, 18.239], [1.96, 6.598, 18.29], [-3.79, 4.591, 18.252], [-0.058, 2.73, 18.256], [-1.998, 8.542, 18.365], [-0.861, 5.73, 20.272], [-6.629, 3.781, 20.333], [-4.823, 7.413, 20.435], [-2.9, 1.658, 20.479], [1.227, 6.929, 20.616], [-4.58, 5.002, 20.554], [0.761, 2.333, 20.523], [-1.108, 8.097, 20.573], [-0.944, 0.776, 21.703], [-2.859, 6.509, 21.624], [0.984, 4.631, 21.646], [-4.774, 2.682, 21.708]]}, "structure_relaxed_in_r2scan": {"lattice_angstrom": [[3.846, 7.693, 0.0], [-7.693, 3.846, 0.0], [-1.997, 5.094, 38.676]], "species": ["Cu", "Cu", "Se", "Cu", "Cu", "Se", "Se", "Se", "Se", "Cu", "Se", "Cu", "Se", "Se", "Si", "Si", "Si", "Se", "Si", "Si", "Si", "Si", "Si", "Si", "Si", "Si", "Si", "Si", "Si", "Si", "Si", "Si", "Si", "Si", "Si", "Si", "Si", "Si", "Si", "Si", "Si", "Si", "Si", "Si", "Si", "Si", "Si", "Si", "Si", "Si", "Si", "Si", "Si", "Si", "Si", "Si", "Si", "Si", "Si", "Si", "Si", "Si", "Si", "Si", "Si", "Si", "Si", "Si", "Si", "Si", "Si", "Si", "Si", "Si", "Si", "Si", "Si", "Si", "Si", "Si", "Si", "Si", "Si", "Si", "Si", "Si", "Si", "Si", "Si", "Si", "Si", "Si", "Si", "Si", "Si", "Si", "Si", "Si", "Si", "Si", "Si", "Si", "Si", "Si", "Se", "Se", "Cu", "Cu", "Se", "Se", "Cu", "Cu", "Se", "Se", "Se", "Se", "Cu", "Cu", "Cu", "Cu", "Cu", "Cu", "Cu", "Cu", "Cu", "Cu", "Cu", "Cu", "Se", "Se", "Se", "Se", "Se", "Se", "Se", "Se", "Cu", "Cu", "Cu", "Cu", "Cu", "Cu", "Cu", "Cu"], "cartesian_positions_angstrom": [[-3.325, 10.896, -16.558], [-1.409, 5.171, -16.426], [-1.859, 9.153, -15.856], [-2.49, 3.051, -15.753], [-4.287, 8.848, -15.628], [-3.7, 5.24, -15.766], [-0.005, 3.352, -15.756], [2.115, 7.16, -15.77], [-2.833, 1.844, -13.697], [0.64, 3.703, -13.545], [-5.099, 8.784, -13.312], [1.837, 7.376, -13.063], [-1.847, 7.663, -12.84], [-4.282, 4.846, -12.294], [-2.784, 3.208, -11.841], [-0.472, 3.72, -11.592], [-3.702, 8.043, -11.56], [0.001, 0.095, -11.522], [0.039, 7.563, -11.52], [-3.946, 6.035, -10.343], [-0.015, 5.608, -10.252], [0.142, 9.489, -10.19], [-0.048, 1.955, -10.12], [-3.795, 9.814, -10.102], [-1.98, 5.797, -8.955], [-5.764, 5.811, -8.865], [-1.822, 9.69, -8.859], [1.902, 5.753, -8.849], [-1.907, 1.848, -8.72], [-1.933, 7.711, -7.54], [-1.942, 3.874, -7.517], [-5.725, 3.892, -7.483], [-5.758, 7.699, -7.471], [1.915, 7.63, -7.416], [-0.031, 7.682, -6.119], [-3.829, 3.86, -6.11], [-3.833, 7.698, -6.127], [-7.667, 3.834, -6.118], [-0.012, 3.86, -6.139], [0.0, 9.616, -4.76], [-3.846, 5.77, -4.76], [-3.846, 9.616, -4.76], [0.0, 1.923, -4.76], [0.0, 5.77, -4.76], [1.923, 5.77, -3.4], [-1.923, 1.923, -3.4], [-1.923, 5.77, -3.4], [-1.923, 9.616, -3.4], [-5.77, 5.77, -3.4], [1.923, 7.693, -2.04], [-1.923, 3.846, -2.04], [-1.923, 7.693, -2.04], [-5.77, 3.846, -2.04], [-5.77, 7.693, -2.04], [-3.846, 7.693, -0.68], [-7.693, 3.846, -0.68], [0.0, 3.846, -0.68], [0.0, 7.693, -0.68], [-3.846, 3.846, -0.68], [-3.846, 9.616, 0.68], [0.0, 1.923, 0.68], [0.0, 5.77, 0.68], [0.0, 9.616, 0.68], [-3.846, 5.77, 0.68], [-1.923, 5.77, 2.04], [-1.923, 9.616, 2.04], [-5.77, 5.77, 2.04], [1.923, 5.77, 2.04], [-1.923, 1.923, 2.04], [-1.923, 7.693, 3.4], [-5.77, 3.846, 3.4], [-5.77, 7.693, 3.4], [1.923, 7.693, 3.4], [-1.923, 3.846, 3.4], [0.0, 3.846, 4.76], [0.0, 7.693, 4.76], [-3.846, 3.846, 4.76], [-3.846, 7.693, 4.76], [-3.846, 11.539, 4.76], [-0.008, 5.775, 6.135], [0.005, 9.61, 6.136], [-3.829, 5.765, 6.122], [-3.848, 9.615, 6.1], [-0.02, 1.926, 6.122], [-5.772, 5.766, 7.44], [1.94, 5.83, 7.463], [-1.945, 9.554, 7.464], [-1.924, 5.748, 7.528], [-1.926, 1.934, 7.53], [-5.754, 7.73, 8.741], [-5.795, 3.806, 8.747], [-1.924, 7.664, 8.902], [1.918, 7.712, 8.911], [-1.924, 3.841, 8.935], [-3.955, 3.775, 10.178], [0.106, 3.899, 10.186], [-3.909, 7.648, 10.205], [-7.638, 3.886, 10.221], [-0.008, 7.681, 10.289], [-4.556, 5.693, 11.392], [0.717, 1.992, 11.417], [-3.847, 9.61, 11.498], [-0.008, 5.747, 11.659], [-3.85, 1.925, 11.649], [-2.011, 9.278, 12.896], [2.01, 6.106, 12.902], [-1.314, 4.852, 13.335], [-2.513, 2.484, 13.403], [-3.657, 5.382, 13.507], [-0.14, 2.396, 13.552], [-4.788, 3.402, 14.136], [1.056, 4.348, 14.296], [-2.92, 1.576, 15.65], [-0.854, 5.612, 15.704], [-6.658, 3.707, 15.731], [-4.73, 7.498, 15.8], [-2.654, 3.97, 15.878], [3.097, 6.015, 16.03], [1.018, 2.229, 16.161], [-0.818, 7.863, 16.447], [-1.008, 0.805, 17.027], [-2.889, 6.534, 17.122], [1.015, 4.673, 16.98], [-4.753, 2.727, 16.904], [-1.331, 4.783, 18.099], [-3.234, 10.628, 18.131], [-4.434, 8.34, 18.242], [-2.5, 2.552, 18.262], [1.952, 6.59, 18.274], [-3.805, 4.591, 18.252], [-0.069, 2.725, 18.275], [-2.019, 8.54, 18.359], [-0.854, 5.739, 20.264], [-6.613, 3.788, 20.333], [-4.806, 7.423, 20.441], [-2.906, 1.659, 20.483], [1.228, 6.933, 20.605], [-4.563, 5.006, 20.539], [0.778, 2.334, 20.523], [-1.118, 8.104, 20.554], [-0.94, 0.77, 21.703], [-2.844, 6.5, 21.643], [0.996, 4.629, 21.65], [-4.768, 2.692, 21.712]]}}], "notes_on_the_results": {"notes": ["the search could add or remove atoms at the chemical potentials given, as if from a reservoir, and the interface energy includes what that gained; had the two crystals been their only source, with pure elements left over, the same cells would give 0.50 J/m², or less if those elements reacted in turn"]}, "run_times": ["structure search with the learned potential PET-MAD, 2 runs (144 to 158 atoms): 730 to 815 s each on 16 vCPUs (AMD EPYC).", "r²SCAN relaxation in our DFT code, 2 runs (144 to 158 atoms): 107 to 135 s each on 16 vCPUs (AMD EPYC).", "r²SCAN single point in our DFT code (158 atoms): 2,158 s on 16 vCPUs (AMD EPYC).", "r²SCAN single point in our DFT code (144 atoms): 259 s on 16 vCPUs (AMD EPYC)."]}